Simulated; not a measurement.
{"series": "Loss of NH2 from Zn(NH2)Z as a radical, in the gas", "what_changes": "the ligand Z, which stays", "about": "These values are gathered from the members' own records, and the series may have further members that aren't given here. A pair of members is compared in the methods that have both. The methods disagree on it if two put it in opposite orders, each by more than any stated margin, and it's otherwise too close to tell if one is within that margin. Signs are counted likewise. A percentage is null where the mean size is within the margin. Agreement between methods doesn't show that they're right.", "quantities": [{"quantity": "the reaction's enthalpy at 298 K, in kJ/mol", "methods_and_checks": ["Single points, in Gaussian bases, on PBE0-D3(BJ) structures, with shared vibrational and spin–orbit terms. CCSD(T) is in a triple-zeta basis, with MP2's correction to quadruple zeta. A member may never have been made. The check that follows covers only the members that are marked as within it. On 36 measured main-group bond enthalpies (nearly all to H, halogens or alkyls, and none of them to Ga or In), ωB97M-V is off by a mean of 10 kJ/mol (3.1%), and passes the marks that were set beforehand."], "members": [{"member": "ZnH(NH2) (Z = H)", "ωB97M-V": 358.1, "PBE0-D3(BJ)": 342.9, "r²SCAN-D4": 340.3, "ωB97M(2)": 364.3, "CCSD(T)": 368.4}, {"member": "ZnCl(NH2) (Z = Cl)", "ωB97M-V": 344.9, "PBE0-D3(BJ)": 330.6, "r²SCAN-D4": 327.6, "ωB97M(2)": 349.9, "CCSD(T)": 354.9}, {"member": "Zn(NH2)2 (Z = NH2, amido)", "ωB97M-V": 358.1, "PBE0-D3(BJ)": 342.8, "r²SCAN-D4": 338.0, "ωB97M(2)": 363.2, "CCSD(T)": 367.4}, {"member": "Zn(NH2)(NMe2) (Z = NMe2, dimethylamido)", "ωB97M-V": 357.4, "PBE0-D3(BJ)": 340.6, "r²SCAN-D4": 333.1, "ωB97M(2)": 362.6, "CCSD(T)": 365.4}], "agreement": {"margin": 4.0, "all methods": {"on_each_member's_sign": {"agree": 4, "disagree": 0}, "on_each_pair's_order": {"agree": 3, "disagree": 0, "too_close_to_tell": 3}}, "PBE0-D3(BJ) against ωB97M-V": {"on_each_member's_sign": {"agree": 4, "disagree": 0}, "on_each_pair's_order": {"agree": 3, "disagree": 0, "too_close_to_tell": 3}, "mean_difference": -15.4, "mean_absolute_difference_as_percent_of_the_mean_size": 4.3, "mean_absolute_difference_in_changes_between_members_as_percent_of_their_mean_size": 18.9}, "r²SCAN-D4 against ωB97M-V": {"on_each_member's_sign": {"agree": 4, "disagree": 0}, "on_each_pair's_order": {"agree": 3, "disagree": 0, "too_close_to_tell": 3}, "mean_difference": -19.9, "mean_absolute_difference_as_percent_of_the_mean_size": 5.6, "mean_absolute_difference_in_changes_between_members_as_percent_of_their_mean_size": 57.8}, "ωB97M(2) against ωB97M-V": {"on_each_member's_sign": {"agree": 4, "disagree": 0}, "on_each_pair's_order": {"agree": 3, "disagree": 0, "too_close_to_tell": 3}, "mean_difference": 5.38, "mean_absolute_difference_as_percent_of_the_mean_size": 1.5, "mean_absolute_difference_in_changes_between_members_as_percent_of_their_mean_size": 9.2}, "CCSD(T) against ωB97M-V": {"on_each_member's_sign": {"agree": 4, "disagree": 0}, "on_each_pair's_order": {"agree": 3, "disagree": 0, "too_close_to_tell": 3}, "mean_difference": 9.4, "mean_absolute_difference_as_percent_of_the_mean_size": 2.7, "mean_absolute_difference_in_changes_between_members_as_percent_of_their_mean_size": 18.9}}}, {"quantity": "the length of the bond that breaks, in Å", "methods_and_checks": ["Relaxed in PBE0-D3(BJ), in the DFT code. On 33 measured gas-phase bond lengths, PBE0-D3(BJ) is off by a mean of 0.009 Å (0.5%), and passes the marks that were set beforehand."], "members": [{"member": "ZnH(NH2) (Z = H)", "PBE0-D3(BJ)": 1.805}, {"member": "ZnCl(NH2) (Z = Cl)", "PBE0-D3(BJ)": 1.801}, {"member": "Zn(NH2)2 (Z = NH2, amido)", "PBE0-D3(BJ)": 1.799}, {"member": "Zn(NH2)(NMe2) (Z = NMe2, dimethylamido)", "PBE0-D3(BJ)": 1.797}]}]}